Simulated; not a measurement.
{"formula": "Cs2PdH4", "space_group": "P4_2/mnm", "property": "band gap under pressure", "method": {"name": "r²SCAN+rVV10, from cells of slightly less and more volume with the shape and atoms relaxed, at 0 K", "program": "dft", "known_error": "In our tests of r²SCAN on nine mostly stiff crystals without moments, the gap's dE/d ln V was on average 1.0 eV from the measured one and its dE/dP 7 meV per GPa, though a soft crystal's error per GPa can be many times that."}, "notes": ["The remaining notes are on the crystal's structure and ground state.", "The gap in r²SCAN+rVV10 is typically 20 to 30% too narrow, by our tests."], "caution": "Some of these results are doubtful; see the notes after them.", "values": {"gap_slope_with_pressure_meV_per_GPa": 39.2, "gap_slope_with_log_volume_eV": -0.54, "least_direct_gap_slope_with_log_volume_eV": -0.54, "hydrostatic_bulk_modulus_GPa": 13.8}, "structure": {"cell": {"a": 6.137, "c": 8.741}, "sites": [["Cs", "4d", 0, 0.5, 0.25], ["Pd", "2a", 0, 0, 0], ["H", "4e", 0, 0, 0.1885], ["H", "4f", 0.19, 0.19, 0]], "relaxed_in": "r²SCAN+rVV10", "starting_structure": "a calculated one from the Materials Project"}, "ground_state": {"method": "r²SCAN+rVV10", "program": "dft", "energy_above_hull_meV_per_atom": 0, "band_gap_eV": 3.13, "magnetic_order": "none"}, "notes_on_the_results": {"notes": ["With 2% less and more volume (steps of 0.02 in ln V), and the shape and atoms relaxed, the pressure changes by +0.29 and −0.26 GPa, which is a bulk modulus of 13.8 GPa. Each 1% of volume changes a by 0.27% and c by 0.47%.", "The r²SCAN+rVV10 gap changes by +11 meV when squeezed and by −11 meV when stretched, so dE/d ln V is −0.54 eV and dE/dP is 39.2 meV per GPa.", "The gap stays direct, so the least direct gap has nearly the same slope.", "A slope of under 1 eV in the volume is within the method's error, so even its sign is unsure."]}, "run_times": {"this_property": ["r²SCAN+rVV10 relaxation in a fixed cell, 5 runs (14 atoms, 108 k-points): from 6 s (1 step) to 10 s (2 steps) on 16 vCPUs (AMD EPYC), summing to 41 s.", "r²SCAN+rVV10 single point with band energies, 3 runs (14 atoms, 36 k-points, bands at 15 k-points): 10 to 11 s each on 4 vCPUs (AMD EPYC), summing to 31 s.", "Together these used 13 vCPU-minutes."]}}